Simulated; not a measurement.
{"formula": "DyFeO3", "space_group": "Pnma", "property": "dielectric response", "method": {"name": "r²SCAN+U (U = 2.5 eV on Fe) finite displacements for the vibrations and the Born charges, by forces and Berry phases, and HSE06 perturbation theory for the electronic permittivity, at 0 K, in its magnetic order", "program": "our DFT code", "known_error": "In our tests of this method on magnetic insulators in which HSE06 gave a value, most of them with a U, the electronic permittivity was typically 5% from the measured one (12 crystals, whose mean errors reached 10%), and the static one typically 7% (15, many measured at room temperature, whose mean errors reached 21%), but no tested crystal had 4f in the core."}, "notes": ["Perturbation theory here doesn't take r²SCAN with spin, so the electronic permittivity is HSE06's, on the same structure.", "The indices and the reflectance, at normal incidence, hold well below the gap and above the vibrations, and the polarisability is by Clausius and Mossotti's relation. A single permittivity is a mean over directions, and the single index and the reflectance follow from the mean electronic permittivity. The principal indices are listed lowest first, and the birefringence is their spread.", "Tensors have x along a and y in the plane of a and b, and a Born tensor is that of the atom at its site's listed position, with a row for each direction of the field. An element's sites are numbered in the structure's order.", "The listed frequencies are harmonic, at Γ and transverse, with each degenerate set given once. Stability away from Γ wasn't calculated.", "The remaining notes are on the crystal's structure and ground state.", "Dy is calculated as trivalent, with its 4f electrons held in the core, so their moment and levels are left out. Its PAW file is pslibrary's, regenerated with an added f projector that was set by agreement with VASP.", "In our tests on oxides, the gap in r²SCAN with a U missed measured ones by 0.5 eV on average, and was about as often too wide as too narrow.", "r²SCAN+U can choose the wrong magnetic order, or give one to a crystal that really has none."], "structure": {"cell": {"a": 5.599, "b": 7.617, "c": 5.272}, "sites": [["Dy", "4c", 0.0696, 0.25, 0.4803], ["Fe", "4a", 0, 0, 0], ["O", "4c", 0.4597, 0.25, 0.6132], ["O", "8d", 0.1956, 0.5581, 0.6928]], "relaxed_in": "r²SCAN+U (U = 2.5 eV on Fe)", "starting_structure": "a measured one from the Crystallography Open Database"}, "values": {"static_permittivity": 23.5, "electronic_permittivity": 4.98, "ionic_permittivity": 18.5, "refractive_index": 2.23, "principal_refractive_indices": [2.206, 2.233, 2.258], "birefringence": 0.052, "reflectance_below_the_gap": 0.145, "electronic_polarisability_Å3_per_formula_unit": 7.66, "static_permittivity_tensor": [[22.0, 0, 0], [0, 24.4, 0], [0, 0, 24.1]], "electronic_permittivity_tensor": [[5.1, 0, 0], [0, 4.87, 0], [0, 0, 4.99]], "born_charges_e": [{"site": "Dy", "mean": 3.85, "tensor": [[3.97, 0, 0.18], [0, 3.6, 0], [0.24, 0, 3.99]]}, {"site": "Fe", "mean": 3.95, "tensor": [[4.06, -0.11, -0.04], [-0.14, 3.91, -0.14], [0.26, 0.26, 3.88]]}, {"site": "O1", "mean": -2.61, "tensor": [[-2.13, 0, -0.43], [0, -3.16, 0], [-0.3, 0, -2.55]]}, {"site": "O2", "mean": -2.6, "tensor": [[-2.96, 0.17, 0.46], [0.19, -2.17, -0.03], [0.46, -0.08, -2.66]]}], "infrared_active_frequencies_cm-1": [103, 115, 158, 168, 177, 196, 241, 257, 268, 287, 299, 311, 319, 335, 346, 358, 359, 412, 438, 498, 516, 528, 532, 543, 558], "permittivity_that_each_adds": [0.04, 0.09, 2.94, 0.09, 1.91, 0.16, 2.04, 2.29, 1.62, 0.8, 0.04, 0.15, 2.82, 0.0, 0.0, 0.42, 1.48, 0.76, 0.38, 0.02, 0.02, 0.14, 0.2, 0.0, 0.09], "other_optical_frequencies_cm-1": [80, 110, 113, 123, 137, 138, 163, 164, 204, 243, 255, 267, 310, 317, 319, 341, 359, 362, 368, 422, 427, 428, 432, 471, 491, 493, 499, 528, 546, 608, 630, 654], "highest_polar_longitudinal_frequency_cm-1": 666}, "measured": ["The measured highest Raman-active phonon that isn't an LO mode is 639 cm⁻¹, at 80 K, by Raman scattering, on a powder (Weber et al., arXiv:1609.07987, 2016).", "A measured frequency includes anharmonicity, which a harmonic one leaves out, and a mode that the measurement doesn't see can lie higher.", "Measured: highest zone-centre phonon 639 cm⁻¹ (orthorhombic perovskite, Pnma setting, Raman measurement quoted from earlier work).", "Measured: size of the birefringence 0.034 (orthorhombic perovskite, at 633 nm).", "Measured: static permittivity 24.2 (along b, 2 K, LCR meter at 27 kHz)."], "ground_state": {"method": "r²SCAN+U", "program": "our DFT code", "energy_above_hull_meV_per_atom": 0, "magnetic_order_without_4f_moments": "antiferromagnetic"}, "notes_on_the_results": {"notes": ["Of the 18.5 that the ions add to the mean permittivity, 2.94 comes from the vibration at 158 cm⁻¹ (kinetic energy 52% O, 29% Dy and 19% Fe), 2.82 from that at 319 cm⁻¹ (52% Fe and 47% O) and 2.29 from that at 257 cm⁻¹ (70% Fe and 27% O). The polar vibrations' mean frequency, weighted by what each adds and taken over inverse squares, is 231 cm⁻¹.", "The lowest optical vibration's kinetic energy is 81% Dy and 12% O, and the highest one's 100% O.", "The structure's symmetry forbids piezoelectricity.", "For comparison, the crystal was relaxed again and calculated wholly in PBEsol, with a U of 3.5 eV on Fe. Its volume there is 1.1% smaller. Its gap on the k-mesh is then 2.04 eV. That gives a mean electronic permittivity of 6.42 and a static one of 26.6, with the lowest vibration at 75 cm⁻¹. That relaxation, and any run in PBEsol with phonons or Berry phases, count in this record's times, but not in its values."]}, "run_times": {"this_property": ["Our DFT code, r²SCAN+U finite-difference Γ-point phonons with their ground state (20 atoms, 72 k-points, spin-polarised): 7.7 min on 16 vCPUs (AMD EPYC).", "Our DFT code, r²SCAN+U single point with Berry-phase polarisation, 18 runs (20 atoms, 144 k-points, spin-polarised): 45 s to 4.3 min each on 16 vCPUs, summing to 41 min.", "Our DFT code, HSE06 single point (20 atoms, 24 k-points, spin-polarised): 98 s on 16 vCPUs (AMD EPYC).", "Our DFT code, HSE06 DFPT permittivity and Born charges with their ground state (20 atoms, 24 k-points, spin-polarised): 14 min on 32 vCPUs (Intel Xeon).", "Our DFT code, PBEsol+U single point (20 atoms, 54 k-points, spin-polarised): 30 s on 4 vCPUs (Intel Xeon).", "Our DFT code, PBEsol+U single point (20 atoms, 180 k-points, spin-polarised): 24 s on 16 vCPUs (Intel Xeon).", "Our DFT code, PBEsol+U relaxation (20 atoms, 54 k-points, spin-polarised, 6 steps): 40 s on 16 vCPUs (Intel Xeon).", "Our DFT code, PBEsol+U single point with band energies, 2 runs (20 atoms, 180 k-points, spin-polarised): 27 s (bands at 5 k-points) and 41 s (bands at 102 k-points) on 16 vCPUs (Intel Xeon).", "Our DFT code, PBEsol+U DFPT Γ-point phonons, permittivity and Born charges with their ground state (20 atoms, 72 k-points, 288-point k-mesh for the field's response in a reduced basis, spin-polarised): 30 min on 16 vCPUs (Intel Xeon).", "Together these used 30 vCPU-hours."]}}